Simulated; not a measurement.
{"material": "amorphous SiO₂/largely crystalline HfO₂ with an oxide layer of 50% Lu and 50% Sc", "family": "dipole layers between amorphous silica and largely crystalline hafnia", "design": {"dopant": "Sc", "codopant": "Lu", "share": 50}, "added_cations_1e14_per_cm2": {"Lu": 3.63, "Sc": 3.63}, "method": "Learned potentials made this structure. NEP89 quenched the two films, and PET-MAD relaxed them, and then, with every mass set to 25 u, melted the middle of the stack at 5000 K, held it at 3200 K for 4.5 ps, cooled it to 1400 K in 9 ps and then to 100 K, and relaxed it. r²SCAN at 500 eV (PAW, Γ point, dipole correction) then relaxed it for up to 12 steps, towards 0.12 eV/Å. Atoms tagged 0 stayed where the potentials put them, and those tagged 2 moved as one body. The undoped stacks' and crystalline oxides' values were calculated beforehand in the DFT code, with the same PAW files. A threshold shift is the vacuum step of a blank, which is the same stack with a layer of HfO₂, less this stack's.", "check_against_measurements": "This method missed its check: for six elements, differences between mean shifts were 0.32 V off, where 0.25 was allowed and predicting no change gives 0.44. That supports a large change's direction, and not its size. The other quantities are unchecked. No measured shift was compared for Lu. Measured with Sc alone, in other stacks: −0.05 V for a whole film of its oxide, with fixed charge taken out (Adachi et al., ECS Transactions 11(4), 157, 2007).", "limits": "There is no silicon channel, gate metal or fixed charge, and the layer was put at the interface by hand. The potentials have no explicit long-range electrostatics. PET-MAD's energies favour large dipoles more than r²SCAN's do, so it probably exaggerates differences between layers. The slab's free faces can set its gap. The melt's height is fixed by an assumed volume for each oxide, which the added thickness mostly repeats.", "note": "This is one small glass. Its step scatters from glass to glass by 0.6 to 1.2 V, depending on the layer, so only the mean of many is a prediction. A state's shares are as the DFT code divides it among the atoms, and another division would give other shares.", "zero_of_the_shifts": "The blank only adds HfO₂ to HfO₂, which should shift nothing, yet its vacuum step lies 0.26 ± 0.05 V from that of the stack with no layer, for an unknown cause. So the zero of these shifts is unsure by about that much, and those from the blank were mostly more negative than the measured ones. This layer's mean shift is negative from the blank and positive from the stack with no layer, so the calculation doesn't show which way it moves a threshold.", "threshold_shift_of_all_cells_V": {"mean": -0.151, "standard_error": 0.079, "cells": 128, "mean_from_the_stack_with_no_layer": 0.113}, "r2SCAN": {"vacuum_step_hafnia_less_silica_eV": -2.13, "slab_gap_eV": 3.505, "highest_filled_state_shares": {"Si": 0.02, "O": 0.88, "Hf": 0.01, "Lu": 0.08, "Sc": 0.02}, "lowest_empty_state_shares": {"Si": 0.0, "O": 0.4, "Hf": 0.59, "Lu": 0.0, "Sc": 0.0}, "threshold_shift_V": 0.622, "largest_force_left_eV_per_angstrom": 0.118, "dopants": {"Lu": {"effective_coordination_number": 5.28, "oxygen_bond_angstrom": 2.208, "share_of_its_oxygens_on_Si": 0.43, "share_of_its_oxygens_on_Hf": 0.43}, "Sc": {"effective_coordination_number": 4.65, "oxygen_bond_angstrom": 2.06, "share_of_its_oxygens_on_Si": 0.47, "share_of_its_oxygens_on_Hf": 0.47}}, "Si_O_Si_bridges": 40, "oxygens_on_one_Si": 16, "O_O_bonds": 0}, "structure_from_the_learned_potentials": {"cell_angstrom": [10.5, 10.5, 29.0], "elements": "Si O O O O O O Si O Si O O Si O Si Si O O O O O O O Si O Si Si Si O Si O O Si O Si O O O Si Si O O O O O O Si Si O O O O O O Si Si O O O O O Si Si O O O O Si O Si O Si O Hf Hf O Hf Hf Hf O O Hf Hf O O Hf Hf O Hf O O O O O O O Hf O Hf Hf O O O Hf O O O O O O Hf O O Hf O O O Hf O O O Hf O O O Hf O Hf O O O O O O O Hf Hf O Hf Hf O O O O Lu O Sc O Lu O Sc O Sc O O Lu O Lu O O O O Sc O", "tags": "00010101010100010110011010101001110000010110100111100011001011001011111012222121222122121121212221111221221122111111122222211221112121211221211111111111111111111111", "positions_angstrom": [[4.192, 7.309, 6.428], [10.113, 2.678, 7.104], [5.676, 0.878, 5.306], [0.971, 3.619, 13.052], [7.445, 2.252, 6.812], [2.176, 5.341, 10.946], [2.158, 2.069, 6.583], [3.756, 8.462, 11.527], [2.629, 6.923, 6.201], [9.323, 0.366, 12.619], [1.363, 6.406, 8.529], [10.469, 1.325, 13.263], [7.486, 5.762, 8.763], [6.693, 7.176, 8.65], [5.198, 10.013, 6.125], [8.276, 0.333, 9.921], [8.448, 8.192, 6.562], [7.684, 5.11, 10.205], [7.575, 7.644, 16.493], [10.499, 6.681, 6.161], [5.989, 3.708, 5.438], [3.692, 2.735, 10.559], [8.79, 5.387, 15.447], [3.377, 1.341, 7.378], [7.037, 7.107, 14.116], [1.363, 6.176, 6.901], [6.623, 1.516, 12.02], [5.959, 2.256, 6.188], [2.575, 7.922, 10.508], [1.162, 3.162, 7.264], [6.44, 9.789, 7.147], [6.119, 5.47, 12.148], [8.216, 6.865, 15.147], [6.856, 0.589, 10.69], [8.837, 1.728, 7.409], [5.156, 6.067, 6.069], [8.263, 9.516, 8.965], [6.666, 4.734, 7.809], [5.213, 7.354, 9.266], [7.374, 4.53, 11.718], [4.788, 8.552, 5.522], [2.641, 1.455, 13.348], [4.201, 6.033, 9.683], [4.737, 2.256, 7.289], [3.563, 9.988, 11.974], [1.644, 3.34, 8.82], [6.424, 5.077, 6.214], [3.908, 0.442, 13.27], [4.121, 10.009, 14.644], [7.958, 1.224, 12.935], [6.525, 3.083, 11.536], [8.926, 6.031, 8.079], [8.643, 1.626, 9.017], [3.774, 10.405, 6.794], [1.307, 2.1, 12.656], [5.53, 3.317, 15.696], [4.245, 7.67, 8.026], [7.83, 5.786, 5.714], [5.124, 8.288, 10.583], [1.404, 4.589, 6.578], [9.689, 7.63, 15.014], [10.472, 8.267, 13.697], [8.938, 6.659, 6.569], [8.978, 0.225, 6.797], [9.439, 0.202, 11.018], [2.813, 1.052, 8.876], [0.589, 3.951, 15.671], [2.353, 2.262, 9.872], [1.31, 1.837, 11.046], [2.445, 6.44, 9.817], [3.83, 7.649, 12.96], [8.029, 9.513, 7.354], [5.497, 0.158, 17.302], [9.493, 1.553, 23.267], [4.246, 9.386, 22.166], [0.747, 7.947, 23.69], [5.994, 1.551, 23.268], [9.896, 5.894, 19.495], [9.493, 6.802, 23.266], [4.519, 1.553, 19.324], [2.495, 8.27, 21.874], [7.743, 9.389, 22.169], [2.495, 6.799, 23.263], [6.955, 2.855, 15.107], [0.741, 5.507, 23.633], [0.744, 4.136, 22.164], [2.852, 8.242, 14.934], [7.739, 5.509, 23.639], [2.057, 0.998, 19.619], [0.79, 4.342, 20.12], [7.745, 2.701, 23.693], [4.232, 4.17, 20.096], [5.995, 3.022, 21.878], [0.214, 1.708, 19.296], [7.746, 7.951, 23.694], [4.244, 7.948, 23.692], [7.743, 4.139, 22.167], [8.908, 10.317, 17.913], [8.388, 8.384, 18.215], [5.812, 10.383, 19.376], [3.87, 6.84, 19.154], [2.494, 3.019, 21.872], [4.242, 2.698, 23.692], [6.013, 9.05, 16.099], [7.74, 0.26, 23.642], [9.482, 0.3, 21.682], [10.008, 4.697, 17.971], [7.725, 9.627, 20.071], [0.747, 2.698, 23.691], [2.49, 0.295, 21.681], [2.511, 5.179, 19.541], [8.129, 6.962, 19.642], [1.285, 6.848, 19.578], [3.903, 1.512, 17.26], [2.073, 6.426, 14.922], [2.702, 10.418, 18.058], [5.306, 1.172, 12.874], [0.745, 9.386, 22.165], [9.493, 8.274, 21.878], [5.99, 0.299, 21.682], [0.741, 0.257, 23.634], [4.244, 4.137, 22.165], [2.491, 5.545, 21.68], [9.309, 2.144, 16.366], [7.313, 10.24, 15.405], [5.995, 6.799, 23.266], [5.988, 5.548, 21.68], [4.195, 6.113, 17.066], [6.189, 8.532, 18.292], [4.175, 9.362, 20.051], [4.245, 0.256, 23.637], [5.718, 2.837, 17.314], [5.995, 8.272, 21.878], [1.066, 9.665, 19.967], [9.482, 5.549, 21.681], [5.961, 3.408, 19.264], [8.993, 0.786, 19.617], [9.494, 3.024, 21.878], [2.494, 1.55, 23.265], [2.516, 8.449, 18.979], [4.244, 5.506, 23.636], [5.14, 4.891, 15.581], [7.55, 4.248, 20.062], [9.998, 7.32, 17.896], [4.338, 4.484, 11.277], [2.758, 7.949, 17.033], [0.345, 3.0, 17.349], [5.691, 5.294, 18.217], [0.382, 5.949, 16.3], [1.225, 9.119, 14.312], [7.569, 1.346, 16.482], [4.239, 2.345, 15.47], [5.204, 6.175, 13.811], [4.775, 7.458, 15.567], [0.445, 7.055, 12.776], [6.038, 6.672, 19.772], [2.552, 5.147, 17.525], [9.323, 3.471, 14.494], [8.586, 4.325, 12.681], [7.222, 1.613, 19.191], [2.335, 2.461, 18.084], [3.71, 4.941, 13.17], [1.755, 5.471, 13.009], [9.393, 9.364, 13.166]]}, "structure_after_r2SCAN": {"cell_angstrom": [10.5, 10.5, 29.0], "elements": "Si O O O O O O Si O Si O O Si O Si Si O O O O O O O Si O Si Si Si O Si O O Si O Si O O O Si Si O O O O O O Si Si O O O O O O Si Si O O O O O Si Si O O O O Si O Si O Si O Hf Hf O Hf Hf Hf O O Hf Hf O O Hf Hf O Hf O O O O O O O Hf O Hf Hf O O O Hf O O O O O O Hf O O Hf O O O Hf O O O Hf O O O Hf O Hf O O O O O O O Hf Hf O Hf Hf O O O O Lu O Sc O Lu O Sc O Sc O O Lu O Lu O O O O Sc O", "tags": "00010101010100010110011010101001110000010110100111100011001011001011111012222121222122121121212221111221221122111111122222211221112121211221211111111111111111111111", "positions_angstrom": [[4.192, 7.309, 6.428], [10.113, 2.678, 7.104], [5.676, 0.878, 5.306], [0.931, 3.64, 12.997], [7.445, 2.252, 6.812], [2.162, 5.366, 10.937], [2.158, 2.069, 6.583], [3.732, 8.514, 11.468], [2.629, 6.923, 6.201], [9.271, 0.396, 12.598], [1.363, 6.406, 8.529], [10.421, 1.346, 13.246], [7.486, 5.762, 8.763], [6.693, 7.176, 8.65], [5.198, 10.013, 6.125], [8.261, 0.337, 9.909], [8.448, 8.192, 6.562], [7.698, 5.109, 10.189], [7.501, 7.766, 16.385], [10.499, 6.681, 6.161], [5.989, 3.708, 5.438], [3.629, 2.698, 10.627], [8.714, 5.476, 15.403], [3.377, 1.341, 7.378], [7.023, 7.166, 13.995], [1.363, 6.176, 6.901], [6.592, 1.543, 11.965], [5.959, 2.256, 6.188], [2.551, 7.952, 10.476], [1.162, 3.162, 7.264], [6.44, 9.789, 7.147], [6.081, 5.492, 12.085], [8.159, 6.952, 15.072], [6.828, 0.595, 10.655], [8.837, 1.728, 7.409], [5.156, 6.067, 6.069], [8.263, 9.516, 8.965], [6.666, 4.734, 7.809], [5.213, 7.354, 9.266], [7.34, 4.549, 11.681], [4.788, 8.552, 5.522], [2.586, 1.487, 13.306], [4.188, 6.049, 9.684], [4.737, 2.256, 7.289], [3.526, 10.042, 11.908], [1.644, 3.34, 8.82], [6.424, 5.077, 6.214], [3.869, 0.507, 13.193], [4.102, 10.086, 14.572], [7.911, 1.258, 12.898], [6.502, 3.104, 11.481], [8.926, 6.031, 8.079], [8.643, 1.626, 9.017], [3.774, 10.405, 6.794], [1.246, 2.117, 12.612], [5.465, 3.436, 15.585], [4.245, 7.67, 8.026], [7.83, 5.786, 5.714], [5.111, 8.317, 10.562], [1.404, 4.589, 6.578], [9.653, 7.691, 14.965], [10.424, 8.318, 13.638], [8.938, 6.659, 6.569], [8.978, 0.225, 6.797], [9.418, 0.216, 11.006], [2.813, 1.052, 8.876], [0.536, 4.071, 15.605], [2.318, 2.245, 9.871], [1.24, 1.818, 11.01], [2.433, 6.46, 9.809], [3.801, 7.72, 12.905], [8.029, 9.513, 7.354], [5.432, 0.322, 17.207], [9.428, 1.738, 23.155], [4.18, 9.571, 22.054], [0.682, 8.132, 23.578], [5.929, 1.736, 23.155], [9.839, 6.082, 19.388], [9.428, 6.987, 23.154], [4.463, 1.713, 19.224], [2.43, 8.455, 21.761], [7.678, 9.574, 22.057], [2.43, 6.984, 23.151], [6.885, 2.954, 15.01], [0.676, 5.692, 23.52], [0.679, 4.321, 22.052], [2.818, 8.336, 14.82], [7.674, 5.694, 23.527], [2.011, 1.16, 19.518], [0.734, 4.511, 20.015], [7.68, 2.886, 23.581], [4.169, 4.342, 19.989], [5.93, 3.207, 21.766], [0.156, 1.862, 19.203], [7.681, 8.135, 23.582], [4.179, 8.132, 23.58], [7.678, 4.324, 22.055], [8.858, 10.46, 17.8], [8.331, 8.531, 18.078], [5.752, 10.541, 19.267], [3.809, 7.0, 19.038], [2.43, 3.204, 21.76], [4.177, 2.883, 23.58], [5.921, 9.201, 16.009], [7.674, 0.445, 23.53], [9.417, 0.485, 21.57], [9.94, 4.877, 17.887], [7.671, 9.802, 19.958], [0.682, 2.883, 23.579], [2.425, 0.48, 21.569], [2.45, 5.348, 19.435], [8.067, 7.136, 19.523], [1.231, 7.022, 19.479], [3.831, 1.663, 17.157], [2.098, 6.499, 14.884], [2.63, 10.586, 17.951], [5.268, 1.229, 12.817], [0.68, 9.571, 22.053], [9.428, 8.459, 21.766], [5.925, 0.484, 21.57], [0.676, 0.442, 23.522], [4.179, 4.322, 22.052], [2.426, 5.73, 21.568], [9.204, 2.318, 16.396], [7.261, 10.357, 15.364], [5.93, 6.984, 23.154], [5.923, 5.733, 21.568], [4.107, 6.244, 16.936], [6.123, 8.689, 18.187], [4.105, 9.54, 19.939], [4.18, 0.441, 23.525], [5.634, 2.98, 17.204], [5.93, 8.457, 21.766], [1.013, 9.83, 19.864], [9.417, 5.734, 21.569], [5.891, 3.572, 19.145], [8.934, 0.942, 19.48], [9.429, 3.208, 21.766], [2.43, 1.735, 23.152], [2.459, 8.608, 18.858], [4.179, 5.69, 23.524], [5.079, 5.007, 15.493], [7.464, 4.428, 19.953], [9.958, 7.493, 17.795], [4.298, 4.481, 11.254], [2.737, 8.117, 16.923], [0.283, 3.159, 17.306], [5.613, 5.432, 18.102], [0.337, 6.079, 16.215], [1.179, 9.187, 14.22], [7.472, 1.477, 16.45], [4.17, 2.472, 15.364], [5.182, 6.268, 13.728], [4.753, 7.563, 15.468], [0.42, 7.094, 12.75], [5.979, 6.82, 19.64], [2.444, 5.32, 17.429], [9.252, 3.551, 14.469], [8.545, 4.365, 12.653], [7.165, 1.773, 19.035], [2.291, 2.639, 18.02], [3.684, 5.001, 13.137], [1.731, 5.49, 12.987], [9.315, 9.392, 13.138]]}, "run_times": ["melt and quench of 2 cells with the learned potential PET-MAD, 64 runs (164 atoms): 2,068 to 5,318 s each on 4 vCPUs (AMD EPYC, Intel Xeon).", "r²SCAN relaxation, 128 runs (164 atoms): 130 to 958 s each on 16 vCPUs (AMD EPYC, Intel Xeon).", "HSE06 single point, 4 runs (164 atoms): 495 to 709 s each on 16 vCPUs (AMD EPYC)."]}